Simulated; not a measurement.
{"formula": "La5SnSb4", "space_group": "I4/m", "property": "orbital make-up of the electronic states", "method": {"name": "r²SCAN+rVV10, with Löwdin's projections of the states", "program": "our DFT code", "known_error": "In our tests on 61 crystals, our DFT code and VASP agreed within 0.05 eV on a centre and 1 point on a share nine times in ten, but another choice of orbitals often changes a share by 10 to 60% of itself, and typically moves a centre by 0.1 eV, or by 0.3 for an early metal's d and 0.7 for a metal's p."}, "notes": ["Our DFT code projects the states on free atoms' orbitals, made orthogonal by Löwdin's method, and our own script averages over energy, so counts and shares are approximate.", "A shell's centre is the mean energy of the middle 80% of its filled states, over all its element's atoms, and its marks are the means around their 10% and 90% points. Its count includes its share of the bonds, so a formally empty shell has one too.", "Energies are from the Fermi level, and states are counted down to −12 eV, or −17 for La 5d, Sn 5s, Sn 5p, Sb 5s and Sb 5p. A shell may have gaps between its marks, so its centre is a mean and needn't be a level. Weight in a distant band can pull a mark far out, and the centre too.", "Densities of states are of both spins, and are converged to about 5%, except beside narrow peaks and in dips. Those at the Fermi level are averaged over about 0.1 eV, so beside a steep edge they take in its tail.", "The rest of the states lies in shells that aren't named, such as most elements' outer s, or in no orbital, as between the atoms. Most metals' empty p shells aren't projected on, so their neighbours' counts and shares take in part of that weight.", "The d shell of La is wide enough to take in part of the neighbours' states, so its weight in the filled states and at the Fermi level can be too high.", "The f shell of La is empty in the free atom, so its count is mixed in from other states, and its weight in the filled states and at the Fermi level depends much on the projection.", "These states are calculated without spin–orbit coupling, which would split Sb 5p and Sn 5p."], "values": {"filled_shells": {"La 5d": {"electrons_per_atom": 2.0, "centre_eV": null, "lower_mark_eV": null, "upper_mark_eV": -0.4}, "La 4f": {"electrons_per_atom": 0.1, "centre_eV": -0.97, "lower_mark_eV": -3.7, "upper_mark_eV": -0.2}, "Sn 5s": {"electrons_per_atom": 1.5, "centre_eV": -6.29, "lower_mark_eV": -6.5, "upper_mark_eV": -5.7}, "Sn 5p": {"electrons_per_atom": 3.0, "centre_eV": -0.77, "lower_mark_eV": -3.6, "upper_mark_eV": -0.1}, "Sb 5s": {"electrons_per_atom": 1.5, "centre_eV": -8.33, "lower_mark_eV": -8.7, "upper_mark_eV": -8.0}, "Sb 5p": {"electrons_per_atom": 3.8, "centre_eV": -1.54, "lower_mark_eV": -2.7, "upper_mark_eV": -0.8}}, "states_at_the_fermi_level_per_eV_per_atom": 0.49, "mean_states_per_eV_per_atom_in_ranges_from_the_fermi_level": {"−1.5 to 0 eV": 1.2, "−0.3 to 0 eV": 0.66, "0 to 0.3 eV": 0.3, "0 to 1.5 eV": 0.28}, "shares_at_the_fermi_level_percent": {"Sn 5p": 34, "La 5d": 32, "Sb 5p": 22, "La 4f": 8, "the rest": 3}, "states_at_the_fermi_level_per_eV_per_atom_of_its_element": {"La 5d": 0.31, "La 4f": 0.081, "Sn 5s": 0.006, "Sn 5p": 1.67, "Sb 5s": 0.003, "Sb 5p": 0.27}}, "structure": {"cell": {"a": 10.341, "c": 6.518}, "sites": [["La", "2a", 0, 0, 0], ["La", "8h", 0.1975, 0.3985, 0], ["Sn", "2b", 0, 0, 0.5], ["Sb", "8h", 0.0997, 0.7, 0]], "relaxed_in": "r²SCAN+rVV10", "starting_structure": "a calculated one from the Alexandria database"}, "ground_state": {"method": "r²SCAN+rVV10", "program": "our DFT code", "energy_above_hull_meV_per_atom": 62, "magnetic_order": "none"}, "notes_on_the_results": {"notes": ["Part of La 5d lies far down, among the s bands, which pull its lower mark down to −6.6 eV, and can pull its centre too, which comes out at −1.71 eV, so neither is given as a value.", "Within 1.5 eV of the Fermi level the density of states, per eV and atom and averaged over about 0.1 eV, is highest (2.52) at −1.45 eV. It stays above half of that from −1.58 to −0.93 eV, which reaches beyond those 1.5 eV. Within 1.5 eV of the Fermi level it is lowest (0.12) at +0.35 eV."]}, "run_times": {"this_property": ["Our DFT code, r²SCAN+rVV10 single point with density of states (10 atoms, 7×7×7 k-mesh, 12×12×12 k-mesh for the density of states): 66 s on 16 vCPUs (AMD EPYC)."]}}